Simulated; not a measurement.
{"formula": "Mn2PtAl", "space_group": "I-4m2", "property": "optical response and colour of a metal", "method": {"name": "r²SCAN", "program": "dft", "known_error": "In our tests on 21 metals, its reflectance near 633 nm missed the measured one by 4 percentage points in the median, but by 19 to 28 in copper, TiN and AuAl₂, and in an earlier test by 38 in VN."}, "notes": ["The spectrum is that of independent particles, without local fields or spin–orbit coupling. The free electrons' damping isn't calculated, but taken as 0.1 eV. The transitions between bands are smeared by 0.1 eV, and their lifetimes, which would smooth peaks and dips, are left out.", "A reflectance is a flat surface's at normal incidence, and the colour is that of its mirror reflection in daylight. They and ε are means over polarisations. The film is free-standing and has that mean ε, and the sunlight is AM1.5G. The sphere is far smaller than the wavelength, and a value for a range is a mean over photon energy.", "These are the figures of the magnetic order that is given, and can change much with that order. The plasma energy and colour can be far off if the moments are false. Its magnetic order, with its orbitals, has less symmetry than the structure, and so adds to any difference between polarisations. Domains, or warmth, would average that part out.", "The lowest plasmon is taken as the first energy at which ε₁ rises through zero with an ε₂ under 2, or under 5 if that zero is sharp. The strongest peak of energy loss can lie far higher. Over 8 eV ε₁ often grazes zero, so the plasmon can be many eV wide, and another zero could have counted. Its energy hasn't been tested against measurement.", "The remaining notes are on the crystal's structure and ground state.", "r²SCAN can give a metal moments that are too large, or that the real one lacks, and can choose the wrong order.", "r²SCAN's large moments on Mn made several metals' volumes over 5% too large in our tests."], "caution": "The crystal's structure or ground state is in some doubt; see the notes after the results.", "values": {"unscreened_plasma_energy_of_free_electrons_eV": 2.03, "polarisation_of_plasmon_and_onset": "across c", "lowest_plasmon_eV": 17.43, "interband_onset_eV": null, "reflectance_percent": {"450 nm": 48, "550 nm": 55, "633 nm": 55, "650 nm": 54}, "permittivity_at_633_nm": {"ε1": 7.1, "ε2": 26}, "interband_ε2": {"0.5 eV": 40, "0.75 eV": 35, "1 eV": 32, "1.25 eV": 26, "1.5 eV": 28, "2 eV": 27, "3 eV": 17, "5 eV": 8.7}, "colour_CIELAB": {"L*": 79, "a*": -2, "b*": 6, "C*": 6}, "sunlight_absorbed_by_an_opaque_piece_percent": 45, "daylight_through_a_10_nm_film_percent": 18, "width_of_hyperbolic_range_eV": null, "absorption_of_a_small_sphere_in_water_um2_per_um3": {"400 to 700 nm": 12, "700 to 1350 nm": 3.8}, "mean_interband_ε2_from_800_to_2500_nm": 31}, "structure": {"cell": {"a": 3.959, "c": 7.319}, "sites": [["Mn", "2a", 0, 0, 0], ["Mn", "2c", 0, 0.5, 0.25], ["Pt", "2b", 0, 0, 0.5], ["Al", "2d", 0, 0.5, 0.75]], "relaxed_in": "r²SCAN", "starting_structure": "a calculated one from the Alexandria database"}, "ground_state": {"method": "r²SCAN", "program": "dft", "energy_above_hull_meV_per_atom": 4, "magnetic_order": "antiferromagnetic"}, "notes_on_the_results": {"notes": ["The plasmon is given for light polarised across c, where the crystal conducts best. That polarisation's ε₁ first rises through zero at 0.25 eV, but with an ε₂ of 73 that is too damped to count as a plasmon. The lowest zero that is sharp, or has little loss, is the plasmon at 17.43 eV.", "For light polarised across c, the ε₂ of the transitions between bands is already over 1 at 0.3 eV, the lowest energy that is looked at, so no onset is given. A clear window, in which it stays under 1 just above the plasmon, is looked for only where the plasmon lies under 5 eV.", "At 633 nm, depending on the polarisation, the reflectance runs from 52 to 58%, a contrast of 6 points.", "The absorption of a small sphere of it in water has no strong, clear peak between 0.5 and 5 eV, but rises to 55 μm² per μm³ by 5 eV. The sphere's plasmon needs ε₁ near −3.5 and a small ε₂.", "From 3.06 eV to 3.86 eV, ε₁ is negative for one polarisation and positive for another, and that is the widest of several such stretches. But to count as hyperbolic it has to be larger in size than ε₂ in both, and no such range is 0.05 eV wide. Within that stretch it comes nearest at 3.23 eV, where ε is 0.72 + 16i across c and −1.9 + 20i along c.", "The order of its spins splits polarisations that the structure makes alike, so its contrast between polarisations and any hyperbolic range may owe something to that order, and aren't given as values.", "The remaining notes are on the crystal's structure and ground state.", "In its magnetic order, a distortion strains the crystal by up to 1.2% and shifts atoms by up to 0.04 Å, which is averaged out in the structure that is given."]}, "run_times": {"this_property": ["r²SCAN single point with independent-particle optics (8 atoms, 800 k-points, 400-point k-mesh for the optics, 118 bands, k·p interpolation between the k-points, spin-polarised): 84 s on 16 vCPUs (AMD EPYC)."]}}